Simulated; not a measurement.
{"formula": "Li3Cr3GeO8", "space_group": "R-3m", "property": "altermagnetism and spin splitting", "method": {"name": "r²SCAN+U (U = 1 eV on Cr)", "program": "dft", "known_error": "Its classing of a given order agreed with a second analysis for all 137 antiferromagnets in our tests, so it is as sure as the calculated order and structure."}, "notes": ["These values belong to the calculated collinear order, which may well not be the real one, and another order would have others.", "The remaining notes are on the crystal's structure and ground state.", "In our tests on oxides, the gap in r²SCAN with a U missed measured ones by 0.5 eV on average, and was about as often too wide as too narrow.", "r²SCAN+U can choose the wrong magnetic order, or give one to a crystal that really has none."], "caution": "The crystal's structure or ground state is in some doubt; see the notes after the results.", "values": {"is_altermagnet": false, "largest_spin_moment_within_a_sphere_μB": 2.44}, "structure": {"cell": {"a": 5.802, "c": 14.484}, "sites": [["Li", "9d", 0.5, 0, 0.5], ["Cr", "9e", 0.5, 0, 0], ["Ge", "3a", 0, 0, 0], ["O", "6c", 0, 0, 0.2587], ["O", "18h", 0.1581, 0.8419, 0.0714]], "relaxed_in": "r²SCAN+U (U = 1 eV on Cr)", "starting_structure": "a calculated one from the Alexandria database"}, "ground_state": {"method": "r²SCAN+U", "program": "dft", "energy_above_hull_meV_per_atom": 22, "magnetic_order": "antiferromagnetic", "kind_of_order_is_decided_in_this_method": false}, "notes_on_the_results": {"notes": ["In the calculated order, spins are opposed in 2/3 of the Cr–Cr pairs at 2.90 Å. The real crystal's pattern can be another.", "It isn't an altermagnet, since a translation takes one spin's atoms to the other's, which makes the two spins' bands the same at every k-point. None of the orders that were searched is one.", "The remaining notes are on the crystal's structure and ground state.", "The magnetic order is undecided, since the lowest states are too close to rank with confidence.", "In rougher runs, whose k-points may differ, another magnetic order lies only 0.8 meV per Cr above the one that is given, and has a gap in r²SCAN+U that is about 0.3 eV narrower.", "A non-collinear magnetic order, of which none was calculated, is likely to be lower.", "In its magnetic order, a distortion shifts atoms by up to 0.02 Å, which is averaged out in the structure that is given."]}}